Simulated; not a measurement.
{"material": "amorphous HfSnO₄ on GaN", "family": "amorphous insulators on GaN and silicon carbide", "design": {"channel": "GaN", "host": "Hf", "guest": "Sn", "share": 0.5, "nitrogen": 0}, "what": "one periodic stack of amorphous HfSnO₄ and GaN(0001), with two interfaces", "formula": "Ga120Hf18Sn18H18N120O81", "method": "Quenched from the melt with the learned potential PET-MAD, and partly relaxed in r²SCAN with the channel's inner planes held. The barriers use this stack's line-up, HSE06 edges for the channel, and dielectric-dependent PBE0 edges for the vibrating glass. The channel is two mirrored halves, whose backs are capped with hydrogen and face each other across a gap.", "check_against_measurements": {"summary": "Barriers for holes were compared with 18 photoemission values from three groups, mostly of simple oxides on GaN. A change of insulator within one group's values was 0.63 eV off, against 1.03 eV for predicting no change, but among the metal oxides alone it was hardly better than predicting no change. Barriers for electrons failed the same check (1.6 eV off, no better than no change), and oxynitrides, the interface's own dipole and the other properties are unchecked.", "properties": {"barrier for holes": {"bar": "missed, with an error in a change of 0.63 eV, where 0.5 was allowed and predicting no change gives 1.03", "least_change_taken_as_resolved": "0.65 eV"}}, "failed": {"barrier for electrons": "an error in a change of 1.63 eV, against a bar of 0.50 and 1.60 for predicting no change"}}, "known_limit": "Against 12 measured cases on GaN and SiC, ten of this method's conduction edges were within about 0.8 eV, as often high as low. MgO's was about 3 eV too low, and that of an oxide of Al and Ti 1.5 eV too high. So a change in the barrier for electrons between insulators was no better than predicting none.", "caveats": ["By our own rule, a cell is partly crystallised if its cations' strongest Bragg peak is over half a perfect crystal's. Glassy ones have 0.15 to 0.4 of it, and some lie between.", "The hybrid's gaps of these glasses can miss those of real films by about 2 eV either way. Silica's is 9.9 eV against a measured 8.9 (Afanas'ev and Stesmans, 2000), and MgO's barriers on GaN are 2.3 eV for holes and 0.1 for electrons, against a measured 1.2 and 2.8 (Supardan and colleagues, 2019)."], "against_photoemission": "This very pair wasn't compared. In the check's HfO₂ on GaN, the barrier for holes is 0.31 eV above the median of 2 series of measurements (whose values span 1.3 eV). This design may miss by another amount.", "quench_ps": 13.8, "partly_crystallised": false, "strongest_bragg_peak_of_the_cations": 0.292, "barriers_ev": {"electrons": -0.036, "holes": 1.223}, "r2scan_gap_at_one_k_point_ev": 2.092, "largest_force_left_ev_angstrom": 0.084, "structure_from_learned_potential": {"lattice_angstrom": [[9.567, 5.524, 0.0], [-9.567, 5.524, 0.0], [0.0, 0.0, 45.389]], "sites_fractional": [["Ga", 0.0012, 0.5041, 0.6188], ["Ga", 0.1664, 0.8365, 0.6182], ["Ga", 0.003, 0.0015, 0.6174], ["Ga", 0.1676, 0.3381, 0.6195], ["Ga", 0.3335, 0.6696, 0.6164], ["Ga", 0.3329, 0.17, 0.6202], ["Ga", 0.4988, 0.5025, 0.6181], ["Ga", 0.6704, 0.8368, 0.6182], ["Ga", 0.5015, 0.0018, 0.6178], ["Ga", 0.6708, 0.3372, 0.6177], ["Ga", 0.8303, 0.6663, 0.6174], ["Ga", 0.8361, 0.1674, 0.6176], ["N", 0.168, 0.6715, 0.6036], ["N", 0.3356, 0.0046, 0.6045], ["N", 0.168, 0.171, 0.6044], ["N", 0.3336, 0.5027, 0.6036], ["N", 0.5035, 0.8365, 0.6042], ["N", 0.5009, 0.3353, 0.6054], ["N", 0.665, 0.6682, 0.6037], ["N", 0.8363, 0.0011, 0.6034], ["N", 0.6676, 0.1675, 0.6041], ["N", 0.8342, 0.5027, 0.6032], ["N", 0.9989, 0.8325, 0.6042], ["N", 0.0002, 0.3361, 0.6045], ["Ga", 0.1663, 0.6671, 0.5609], ["Ga", 0.3337, 0.0009, 0.5614], ["Ga", 0.1672, 0.1676, 0.5615], ["Ga", 0.3331, 0.4998, 0.5609], ["Ga", 0.5008, 0.8338, 0.561], ["Ga", 0.4999, 0.3332, 0.5616], ["Ga", 0.6663, 0.6666, 0.5609], ["Ga", 0.8336, 0.9998, 0.5609], ["Ga", 0.6669, 0.1667, 0.5611], ["Ga", 0.8338, 0.5003, 0.5609], ["Ga", 0.9999, 0.833, 0.561], ["Ga", 0.0004, 0.3338, 0.5614], ["N", 0.0, 0.5, 0.5468], ["N", 0.1667, 0.8333, 0.5468], ["N", 0.0, 0.0, 0.5468], ["N", 0.1667, 0.3333, 0.5468], ["N", 0.3333, 0.6667, 0.5468], ["N", 0.3333, 0.1667, 0.5468], ["N", 0.5, 0.5, 0.5468], ["N", 0.6667, 0.8333, 0.5468], ["N", 0.5, 0.0, 0.5468], ["N", 0.6667, 0.3333, 0.5468], ["N", 0.8333, 0.6667, 0.5468], ["N", 0.8333, 0.1667, 0.5468], ["Ga", 0.0, 0.5, 0.5037], ["Ga", 0.1667, 0.8333, 0.5037], ["Ga", 0.0, 0.0, 0.5037], ["Ga", 0.1667, 0.3333, 0.5037], ["Ga", 0.3333, 0.6667, 0.5037], ["Ga", 0.3333, 0.1667, 0.5037], ["Ga", 0.5, 0.5, 0.5037], ["Ga", 0.6667, 0.8333, 0.5037], ["Ga", 0.5, 0.0, 0.5037], ["Ga", 0.6667, 0.3333, 0.5037], ["Ga", 0.8333, 0.6667, 0.5037], ["Ga", 0.8333, 0.1667, 0.5037], ["N", 0.1667, 0.6667, 0.4896], ["N", 0.3333, 1.0, 0.4896], ["N", 0.1667, 0.1667, 0.4896], ["N", 0.3333, 0.5, 0.4896], ["N", 0.5, 0.8333, 0.4896], ["N", 0.5, 0.3333, 0.4896], ["N", 0.6667, 0.6667, 0.4896], ["N", 0.8333, 1.0, 0.4896], ["N", 0.6667, 0.1667, 0.4896], ["N", 0.8333, 0.5, 0.4896], ["N", 0.0, 0.8333, 0.4896], ["N", 1.0, 0.3333, 0.4896], ["Ga", 0.1667, 0.6667, 0.4465], ["Ga", 0.3333, 1.0, 0.4465], ["Ga", 0.1667, 0.1667, 0.4465], ["Ga", 0.3333, 0.5, 0.4465], ["Ga", 0.5, 0.8333, 0.4465], ["Ga", 0.5, 0.3333, 0.4465], ["Ga", 0.6667, 0.6667, 0.4465], ["Ga", 0.8333, 1.0, 0.4465], ["Ga", 0.6667, 0.1667, 0.4465], ["Ga", 0.8333, 0.5, 0.4465], ["Ga", 0.0, 0.8333, 0.4465], ["Ga", 1.0, 0.3333, 0.4465], ["N", 0.0, 0.5, 0.4324], ["N", 0.1667, 0.8333, 0.4324], ["N", 0.0, 0.0, 0.4324], ["N", 0.1667, 0.3333, 0.4324], ["N", 0.3333, 0.6667, 0.4324], ["N", 0.3333, 0.1667, 0.4324], ["N", 0.5, 0.5, 0.4324], ["N", 0.6667, 0.8333, 0.4324], ["N", 0.5, 0.0, 0.4324], ["N", 0.6667, 0.3333, 0.4324], ["N", 0.8333, 0.6667, 0.4324], ["N", 0.8333, 0.1667, 0.4324], ["Ga", 0.0, 0.5, 0.3893], ["Ga", 0.1667, 0.8333, 0.3893], ["Ga", 0.0, 0.0, 0.3893], ["Ga", 0.1667, 0.3333, 0.3893], ["Ga", 0.3333, 0.6667, 0.3893], ["Ga", 0.3333, 0.1667, 0.3893], ["Ga", 0.5, 0.5, 0.3893], ["Ga", 0.6667, 0.8333, 0.3893], ["Ga", 0.5, 0.0, 0.3893], ["Ga", 0.6667, 0.3333, 0.3893], ["Ga", 0.8333, 0.6667, 0.3893], ["Ga", 0.8333, 0.1667, 0.3893], ["N", 0.1667, 0.6667, 0.3752], ["N", 0.3333, 1.0, 0.3752], ["N", 0.1667, 0.1667, 0.3752], ["N", 0.3333, 0.5, 0.3752], ["N", 0.5, 0.8333, 0.3752], ["N", 0.5, 0.3333, 0.3752], ["N", 0.6667, 0.6667, 0.3752], ["N", 0.8333, 1.0, 0.3752], ["N", 0.6667, 0.1667, 0.3752], ["N", 0.8333, 0.5, 0.3752], ["N", 0.0, 0.8333, 0.3752], ["N", 1.0, 0.3333, 0.3752], ["H", 0.3333, 1.0, 0.3527], ["H", 0.1667, 0.1667, 0.3527], ["H", 0.3333, 0.5, 0.3527], ["H", 0.5, 0.8333, 0.3527], ["H", 0.6667, 0.6667, 0.3527], ["H", 0.6667, 0.1667, 0.3527], ["H", 0.8333, 0.5, 0.3527], ["H", 0.0, 0.8333, 0.3527], ["H", 1.0, 0.3333, 0.3527], ["Ga", 0.0012, 0.495, 0.0015], ["Ga", 0.1667, 0.8298, 0.9977], ["Ga", 0.9968, 0.994, 0.0009], ["Ga", 0.1646, 0.3267, 0.0008], ["Ga", 0.3376, 0.6694, 0.9981], ["Ga", 0.3305, 0.1592, 0.0026], ["Ga", 0.5041, 0.4949, 0.9965], ["Ga", 0.6704, 0.8231, 0.9991], ["Ga", 0.5009, 0.9987, 0.0009], ["Ga", 0.6669, 0.328, 0.0001], ["Ga", 0.8336, 0.6604, 0.9991], ["Ga", 0.8272, 0.1572, 0.9994], ["N", 0.1699, 0.6648, 0.0137], ["N", 0.3297, 0.9919, 0.0149], ["N", 0.1637, 0.1617, 0.0148], ["N", 0.3354, 0.4985, 0.0114], ["N", 0.5047, 0.8304, 0.0127], ["N", 0.4984, 0.3293, 0.014], ["N", 0.6668, 0.6573, 0.0141], ["N", 0.8307, 0.9924, 0.0148], ["N", 0.6661, 0.163, 0.015], ["N", 0.8342, 0.4952, 0.014], ["N", 0.9996, 0.828, 0.0133], ["N", 0.997, 0.3257, 0.0138], ["Ga", 0.168, 0.6676, 0.0567], ["Ga", 0.3325, 0.9983, 0.0574], ["Ga", 0.166, 0.1659, 0.0576], ["Ga", 0.3345, 0.5004, 0.0559], ["Ga", 0.5011, 0.8328, 0.0565], ["Ga", 0.5005, 0.3341, 0.0568], ["Ga", 0.6666, 0.6651, 0.0567], ["Ga", 0.8328, 0.9989, 0.0572], ["Ga", 0.6669, 0.1665, 0.0573], ["Ga", 0.8332, 0.4995, 0.057], ["Ga", 0.0002, 0.8323, 0.0566], ["Ga", 0.9991, 0.3318, 0.0571], ["N", 0.0, 0.5, 0.0713], ["N", 0.1667, 0.8333, 0.0713], ["N", 0.0, 0.0, 0.0713], ["N", 0.1667, 0.3333, 0.0713], ["N", 0.3333, 0.6667, 0.0713], ["N", 0.3333, 0.1667, 0.0713], ["N", 0.5, 0.5, 0.0713], ["N", 0.6667, 0.8333, 0.0713], ["N", 0.5, 0.0, 0.0713], ["N", 0.6667, 0.3333, 0.0713], ["N", 0.8333, 0.6667, 0.0713], ["N", 0.8333, 0.1667, 0.0713], ["Ga", 0.0, 0.5, 0.1144], ["Ga", 0.1667, 0.8333, 0.1144], ["Ga", 0.0, 0.0, 0.1144], ["Ga", 0.1667, 0.3333, 0.1144], ["Ga", 0.3333, 0.6667, 0.1144], ["Ga", 0.3333, 0.1667, 0.1144], ["Ga", 0.5, 0.5, 0.1144], ["Ga", 0.6667, 0.8333, 0.1144], ["Ga", 0.5, 0.0, 0.1144], ["Ga", 0.6667, 0.3333, 0.1144], ["Ga", 0.8333, 0.6667, 0.1144], ["Ga", 0.8333, 0.1667, 0.1144], ["N", 0.1667, 0.6667, 0.1285], ["N", 0.3333, 1.0, 0.1285], ["N", 0.1667, 0.1667, 0.1285], ["N", 0.3333, 0.5, 0.1285], ["N", 0.5, 0.8333, 0.1285], ["N", 0.5, 0.3333, 0.1285], ["N", 0.6667, 0.6667, 0.1285], ["N", 0.8333, 1.0, 0.1285], ["N", 0.6667, 0.1667, 0.1285], ["N", 0.8333, 0.5, 0.1285], ["N", 0.0, 0.8333, 0.1285], ["N", 1.0, 0.3333, 0.1285], ["Ga", 0.1667, 0.6667, 0.1717], ["Ga", 0.3333, 1.0, 0.1717], ["Ga", 0.1667, 0.1667, 0.1717], ["Ga", 0.3333, 0.5, 0.1717], ["Ga", 0.5, 0.8333, 0.1717], ["Ga", 0.5, 0.3333, 0.1717], ["Ga", 0.6667, 0.6667, 0.1717], ["Ga", 0.8333, 1.0, 0.1717], ["Ga", 0.6667, 0.1667, 0.1717], ["Ga", 0.8333, 0.5, 0.1717], ["Ga", 0.0, 0.8333, 0.1717], ["Ga", 1.0, 0.3333, 0.1717], ["N", 0.0, 0.5, 0.1858], ["N", 0.1667, 0.8333, 0.1858], ["N", 0.0, 0.0, 0.1858], ["N", 0.1667, 0.3333, 0.1858], ["N", 0.3333, 0.6667, 0.1858], ["N", 0.3333, 0.1667, 0.1858], ["N", 0.5, 0.5, 0.1858], ["N", 0.6667, 0.8333, 0.1858], ["N", 0.5, 0.0, 0.1858], ["N", 0.6667, 0.3333, 0.1858], ["N", 0.8333, 0.6667, 0.1858], ["N", 0.8333, 0.1667, 0.1858], ["Ga", 0.0, 0.5, 0.2289], ["Ga", 0.1667, 0.8333, 0.2289], ["Ga", 0.0, 0.0, 0.2289], ["Ga", 0.1667, 0.3333, 0.2289], ["Ga", 0.3333, 0.6667, 0.2289], ["Ga", 0.3333, 0.1667, 0.2289], ["Ga", 0.5, 0.5, 0.2289], ["Ga", 0.6667, 0.8333, 0.2289], ["Ga", 0.5, 0.0, 0.2289], ["Ga", 0.6667, 0.3333, 0.2289], ["Ga", 0.8333, 0.6667, 0.2289], ["Ga", 0.8333, 0.1667, 0.2289], ["N", 0.1667, 0.6667, 0.243], ["N", 0.3333, 1.0, 0.243], ["N", 0.1667, 0.1667, 0.243], ["N", 0.3333, 0.5, 0.243], ["N", 0.5, 0.8333, 0.243], ["N", 0.5, 0.3333, 0.243], ["N", 0.6667, 0.6667, 0.243], ["N", 0.8333, 1.0, 0.243], ["N", 0.6667, 0.1667, 0.243], ["N", 0.8333, 0.5, 0.243], ["N", 0.0, 0.8333, 0.243], ["N", 1.0, 0.3333, 0.243], ["H", 0.3333, 1.0, 0.2655], ["H", 0.1667, 0.1667, 0.2655], ["H", 0.3333, 0.5, 0.2655], ["H", 0.5, 0.8333, 0.2655], ["H", 0.6667, 0.6667, 0.2655], ["H", 0.6667, 0.1667, 0.2655], ["H", 0.8333, 0.5, 0.2655], ["H", 0.0, 0.8333, 0.2655], ["H", 1.0, 0.3333, 0.2655], ["O", 0.4866, 0.6608, 0.7069], ["O", 0.314, 0.1692, 0.6605], ["O", 0.5923, 0.4015, 0.9048], ["Hf", 0.7036, 0.0439, 0.755], ["O", 0.4778, 0.0126, 0.9616], ["Sn", 0.7475, 0.4384, 0.8761], ["O", 0.6127, 0.9019, 0.9125], ["O", 0.0726, 0.7278, 0.7927], ["Hf", 0.0367, 0.052, 0.87], ["O", 0.1773, 0.2494, 0.7754], ["O", 0.7979, 0.1143, 0.9606], ["O", 0.46, 0.0809, 0.9084], ["Hf", 0.4909, 0.2398, 0.9359], ["O", 0.9916, 0.0048, 0.96], ["Hf", 0.1779, 0.0378, 0.6867], ["O", 0.7953, 0.82, 0.7096], ["Hf", 0.387, 0.6843, 0.7485], ["O", 0.3342, 0.5006, 0.8499], ["Sn", 0.3064, 0.0059, 0.8768], ["O", 0.4053, 0.3787, 0.8115], ["Sn", 0.8362, 0.7088, 0.7415], ["O", 0.3493, 0.9337, 0.8362], ["O", 0.1404, 0.9572, 0.8493], ["O", 0.6986, 0.8406, 0.6588], ["O", 0.7478, 0.752, 0.7746], ["O", 0.3382, 0.681, 0.9556], ["O", 0.8287, 0.3206, 0.8708], ["Sn", 0.5012, 0.2612, 0.8225], ["O", 0.2639, 0.4313, 0.7228], ["O", 0.7009, 0.7974, 0.9594], ["O", 0.6573, 0.444, 0.839], ["O", 0.1732, 0.6057, 0.7607], ["O", 0.4874, 0.5213, 0.659], ["Sn", 0.7056, 0.3777, 0.7435], ["Hf", 0.4121, 0.0943, 0.7469], ["Hf", 0.1854, 0.3041, 0.8204], ["O", 0.8375, 0.5477, 0.7636], ["O", 0.3337, 0.6825, 0.6575], ["O", 0.5359, 0.5011, 0.9564], ["Hf", 0.0087, 0.6492, 0.9349], ["O", 0.2689, 0.153, 0.7325], ["Sn", 0.318, 0.5149, 0.6824], ["O", 0.3348, 0.283, 0.9169], ["O", 0.904, 0.3609, 0.8033], ["O", 0.5294, 0.1519, 0.7102], ["Sn", 0.0665, 0.0654, 0.754], ["Sn", 0.3297, 0.8426, 0.6801], ["O", 0.6877, 0.009, 0.8556], ["Hf", 0.1403, 0.7546, 0.7422], ["O", 0.3127, 0.1509, 0.9621], ["Sn", 0.649, 0.6652, 0.6841], ["O", 0.6527, 0.3132, 0.9604], ["O", 0.425, 0.7523, 0.7956], ["Hf", 0.2583, 0.6266, 0.8738], ["Hf", 0.8585, 0.0039, 0.685], ["O", 0.1852, 0.8702, 0.6587], ["O", 0.6328, 0.7447, 0.8281], ["Hf", 0.4008, 0.4015, 0.8818], ["Sn", 0.4399, 0.8945, 0.9276], ["O", 0.2838, 0.4875, 0.9023], ["Hf", 0.677, 0.1734, 0.6834], ["Sn", 0.8103, 0.208, 0.8347], ["O", 0.147, 0.8083, 0.9571], ["Sn", 0.1545, 0.1427, 0.936], ["O", 0.0469, 0.9862, 0.7974], ["Sn", 0.8589, 0.5258, 0.6821], ["O", 0.9855, 0.1135, 0.9085], ["O", 0.8081, 0.3577, 0.7092], ["O", 0.2961, 0.9088, 0.767], ["O", 0.6066, 0.152, 0.8234], ["O", 0.9776, 0.6716, 0.7122], ["O", 0.4551, 0.7713, 0.8595], ["O", 0.82, 0.1368, 0.6578], ["O", 0.4196, 0.2141, 0.8627], ["O", 0.0215, 0.5014, 0.9604], ["Hf", 0.6888, 0.6291, 0.9285], ["O", 0.8441, 0.6424, 0.958], ["O", 0.8817, 0.0385, 0.7636], ["O", 0.6407, 0.1848, 0.7612], ["O", 0.8544, 0.6034, 0.9023], ["O", 0.4525, 0.558, 0.7673], ["O", 0.153, 0.0116, 0.9027], ["O", 0.036, 0.8733, 0.7447], ["O", 0.3567, 0.123, 0.7939], ["O", 0.2164, 0.4781, 0.803], ["O", 0.7024, 0.9968, 0.7997], ["O", 0.8622, 0.906, 0.849], ["O", 0.7595, 0.081, 0.7113], ["O", 0.6977, 0.5402, 0.7123], ["Hf", 0.5214, 0.9201, 0.8267], ["Sn", 0.0759, 0.5475, 0.8018], ["O", 0.7941, 0.6396, 0.6579], ["O", 0.2049, 0.2398, 0.8615], ["O", 0.7984, 0.8256, 0.9055], ["O", 0.1581, 0.3188, 0.9587], ["O", 0.1254, 0.6001, 0.844], ["Sn", 0.3511, 0.3618, 0.7515], ["Hf", 0.4504, 0.5955, 0.8126], ["Hf", 0.8087, 0.9783, 0.9356], ["O", 0.271, 0.7097, 0.7138], ["O", 0.5056, 0.9975, 0.6601], ["O", 0.5091, 0.3222, 0.7548], ["O", 0.1745, 0.3624, 0.6592], ["O", 0.7035, 0.3384, 0.6578], ["O", 0.5265, 0.886, 0.744], ["Hf", 0.6634, 0.8165, 0.8729], ["O", 0.0376, 0.0841, 0.7094], ["O", 0.2705, 0.9406, 0.7115], ["O", 0.0087, 0.9951, 0.6582], ["O", 0.0106, 0.5391, 0.6578], ["Sn", 0.1953, 0.9253, 0.808], ["Sn", 0.8254, 0.9008, 0.8047], ["Sn", 0.1865, 0.4936, 0.9387], ["O", 0.5668, 0.6098, 0.8896], ["O", 0.1065, 0.5695, 0.9084], ["O", 0.9802, 0.1786, 0.8341], ["O", 0.2926, 0.8206, 0.8957]]}, "structure_after_r2scan": {"lattice_angstrom": [[9.567, 5.524, 0.0], [-9.567, 5.524, 0.0], [0.0, 0.0, 45.389]], "sites_fractional": [["Ga", 0.0016, 0.5067, 0.6187], ["Ga", 0.1654, 0.8381, 0.6181], ["Ga", 0.0023, 0.0037, 0.6172], ["Ga", 0.1671, 0.3402, 0.6188], ["Ga", 0.3334, 0.6724, 0.6162], ["Ga", 0.3326, 0.1722, 0.6198], ["Ga", 0.4984, 0.5047, 0.6178], ["Ga", 0.6702, 0.8385, 0.6181], ["Ga", 0.5011, 0.0042, 0.6182], ["Ga", 0.6713, 0.3399, 0.6175], ["Ga", 0.83, 0.6682, 0.6175], ["Ga", 0.8355, 0.1694, 0.6173], ["N", 0.1682, 0.6738, 0.6035], ["N", 0.3352, 0.0061, 0.6047], ["N", 0.1679, 0.1728, 0.6042], ["N", 0.334, 0.5058, 0.6034], ["N", 0.5035, 0.8392, 0.6044], ["N", 0.5011, 0.3377, 0.6054], ["N", 0.665, 0.67, 0.6037], ["N", 0.8357, 0.003, 0.6034], ["N", 0.6667, 0.1693, 0.6042], ["N", 0.8348, 0.5054, 0.6032], ["N", 0.9984, 0.8345, 0.6042], ["N", 0.9994, 0.3383, 0.6043], ["Ga", 0.1663, 0.6675, 0.5608], ["Ga", 0.3337, 0.0011, 0.5614], ["Ga", 0.1671, 0.1679, 0.5613], ["Ga", 0.3332, 0.5003, 0.5607], ["Ga", 0.5009, 0.8344, 0.561], ["Ga", 0.4998, 0.3336, 0.5616], ["Ga", 0.6664, 0.667, 0.5609], ["Ga", 0.8338, 0.0003, 0.5607], ["Ga", 0.6666, 0.1668, 0.561], ["Ga", 0.834, 0.5008, 0.5608], ["Ga", 0.9998, 0.8332, 0.561], ["Ga", 0.0002, 0.3343, 0.5613], ["N", 0.0, 0.5, 0.5468], ["N", 0.1667, 0.8333, 0.5468], ["N", 0.0, 0.0, 0.5468], ["N", 0.1667, 0.3333, 0.5468], ["N", 0.3333, 0.6667, 0.5468], ["N", 0.3333, 0.1667, 0.5468], ["N", 0.5, 0.5, 0.5468], ["N", 0.6667, 0.8333, 0.5468], ["N", 0.5, 0.0, 0.5468], ["N", 0.6667, 0.3333, 0.5468], ["N", 0.8333, 0.6667, 0.5468], ["N", 0.8333, 0.1667, 0.5468], ["Ga", 0.0, 0.5, 0.5037], ["Ga", 0.1667, 0.8333, 0.5037], ["Ga", 0.0, 0.0, 0.5037], ["Ga", 0.1667, 0.3333, 0.5037], ["Ga", 0.3333, 0.6667, 0.5037], ["Ga", 0.3333, 0.1667, 0.5037], ["Ga", 0.5, 0.5, 0.5037], ["Ga", 0.6667, 0.8333, 0.5037], ["Ga", 0.5, 0.0, 0.5037], ["Ga", 0.6667, 0.3333, 0.5037], ["Ga", 0.8333, 0.6667, 0.5037], ["Ga", 0.8333, 0.1667, 0.5037], ["N", 0.1667, 0.6667, 0.4896], ["N", 0.3333, 1.0, 0.4896], ["N", 0.1667, 0.1667, 0.4896], ["N", 0.3333, 0.5, 0.4896], ["N", 0.5, 0.8333, 0.4896], ["N", 0.5, 0.3333, 0.4896], ["N", 0.6667, 0.6667, 0.4896], ["N", 0.8333, 1.0, 0.4896], ["N", 0.6667, 0.1667, 0.4896], ["N", 0.8333, 0.5, 0.4896], ["N", 0.0, 0.8333, 0.4896], ["N", 1.0, 0.3333, 0.4896], ["Ga", 0.1667, 0.6667, 0.4465], ["Ga", 0.3333, 1.0, 0.4465], ["Ga", 0.1667, 0.1667, 0.4465], ["Ga", 0.3333, 0.5, 0.4465], ["Ga", 0.5, 0.8333, 0.4465], ["Ga", 0.5, 0.3333, 0.4465], ["Ga", 0.6667, 0.6667, 0.4465], ["Ga", 0.8333, 1.0, 0.4465], ["Ga", 0.6667, 0.1667, 0.4465], ["Ga", 0.8333, 0.5, 0.4465], ["Ga", 0.0, 0.8333, 0.4465], ["Ga", 1.0, 0.3333, 0.4465], ["N", 0.0, 0.5, 0.4324], ["N", 0.1667, 0.8333, 0.4324], ["N", 0.0, 0.0, 0.4324], ["N", 0.1667, 0.3333, 0.4324], ["N", 0.3333, 0.6667, 0.4324], ["N", 0.3333, 0.1667, 0.4324], ["N", 0.5, 0.5, 0.4324], ["N", 0.6667, 0.8333, 0.4324], ["N", 0.5, 0.0, 0.4324], ["N", 0.6667, 0.3333, 0.4324], ["N", 0.8333, 0.6667, 0.4324], ["N", 0.8333, 0.1667, 0.4324], ["Ga", 0.0, 0.5, 0.3893], ["Ga", 0.1667, 0.8333, 0.3893], ["Ga", 0.0, 0.0, 0.3893], ["Ga", 0.1667, 0.3333, 0.3893], ["Ga", 0.3333, 0.6667, 0.3893], ["Ga", 0.3333, 0.1667, 0.3893], ["Ga", 0.5, 0.5, 0.3893], ["Ga", 0.6667, 0.8333, 0.3893], ["Ga", 0.5, 0.0, 0.3893], ["Ga", 0.6667, 0.3333, 0.3893], ["Ga", 0.8333, 0.6667, 0.3893], ["Ga", 0.8333, 0.1667, 0.3893], ["N", 0.1667, 0.6667, 0.3752], ["N", 0.3333, 1.0, 0.3752], ["N", 0.1667, 0.1667, 0.3752], ["N", 0.3333, 0.5, 0.3752], ["N", 0.5, 0.8333, 0.3752], ["N", 0.5, 0.3333, 0.3752], ["N", 0.6667, 0.6667, 0.3752], ["N", 0.8333, 1.0, 0.3752], ["N", 0.6667, 0.1667, 0.3752], ["N", 0.8333, 0.5, 0.3752], ["N", 0.0, 0.8333, 0.3752], ["N", 1.0, 0.3333, 0.3752], ["H", 0.3333, 1.0, 0.3527], ["H", 0.1667, 0.1667, 0.3527], ["H", 0.3333, 0.5, 0.3527], ["H", 0.5, 0.8333, 0.3527], ["H", 0.6667, 0.6667, 0.3527], ["H", 0.6667, 0.1667, 0.3527], ["H", 0.8333, 0.5, 0.3527], ["H", 0.0, 0.8333, 0.3527], ["H", 1.0, 0.3333, 0.3527], ["Ga", 0.0006, 0.497, 0.0012], ["Ga", 0.1678, 0.8313, 0.9984], ["Ga", 0.998, 0.9959, 0.0011], ["Ga", 0.1651, 0.3289, 0.0009], ["Ga", 0.3358, 0.6658, 0.9988], ["Ga", 0.3312, 0.1612, 0.0023], ["Ga", 0.5037, 0.4961, 0.9974], ["Ga", 0.6688, 0.8252, 0.9992], ["Ga", 0.5003, 0.9961, 0.0013], ["Ga", 0.667, 0.3274, 0.0004], ["Ga", 0.8337, 0.6622, 0.9995], ["Ga", 0.8283, 0.1603, 0.0002], ["N", 0.1689, 0.6653, 0.0139], ["N", 0.3307, 0.995, 0.0148], ["N", 0.1643, 0.1633, 0.0147], ["N", 0.3358, 0.4961, 0.0127], ["N", 0.5037, 0.8285, 0.0135], ["N", 0.4995, 0.3304, 0.0141], ["N", 0.6669, 0.6597, 0.0138], ["N", 0.8312, 0.9939, 0.0145], ["N", 0.6652, 0.1622, 0.0152], ["N", 0.8337, 0.4963, 0.014], ["N", 0.9994, 0.8297, 0.0137], ["N", 0.9979, 0.3285, 0.0139], ["Ga", 0.1676, 0.6673, 0.0568], ["Ga", 0.3325, 0.9987, 0.0574], ["Ga", 0.1661, 0.1663, 0.0576], ["Ga", 0.3346, 0.4999, 0.0563], ["Ga", 0.5008, 0.8324, 0.0567], ["Ga", 0.5003, 0.334, 0.0569], ["Ga", 0.6665, 0.6656, 0.0567], ["Ga", 0.8326, 0.9989, 0.0571], ["Ga", 0.6665, 0.1663, 0.0575], ["Ga", 0.8332, 0.4997, 0.057], ["Ga", 0.0, 0.8326, 0.0568], ["Ga", 0.9994, 0.3325, 0.0571], ["N", 0.0, 0.5, 0.0713], ["N", 0.1667, 0.8333, 0.0713], ["N", 0.0, 0.0, 0.0713], ["N", 0.1667, 0.3333, 0.0713], ["N", 0.3333, 0.6667, 0.0713], ["N", 0.3333, 0.1667, 0.0713], ["N", 0.5, 0.5, 0.0713], ["N", 0.6667, 0.8333, 0.0713], ["N", 0.5, 0.0, 0.0713], ["N", 0.6667, 0.3333, 0.0713], ["N", 0.8333, 0.6667, 0.0713], ["N", 0.8333, 0.1667, 0.0713], ["Ga", 0.0, 0.5, 0.1144], ["Ga", 0.1667, 0.8333, 0.1144], ["Ga", 0.0, 0.0, 0.1144], ["Ga", 0.1667, 0.3333, 0.1144], ["Ga", 0.3333, 0.6667, 0.1144], ["Ga", 0.3333, 0.1667, 0.1144], ["Ga", 0.5, 0.5, 0.1144], ["Ga", 0.6667, 0.8333, 0.1144], ["Ga", 0.5, 0.0, 0.1144], ["Ga", 0.6667, 0.3333, 0.1144], ["Ga", 0.8333, 0.6667, 0.1144], ["Ga", 0.8333, 0.1667, 0.1144], ["N", 0.1667, 0.6667, 0.1285], ["N", 0.3333, 1.0, 0.1285], ["N", 0.1667, 0.1667, 0.1285], ["N", 0.3333, 0.5, 0.1285], ["N", 0.5, 0.8333, 0.1285], ["N", 0.5, 0.3333, 0.1285], ["N", 0.6667, 0.6667, 0.1285], ["N", 0.8333, 1.0, 0.1285], ["N", 0.6667, 0.1667, 0.1285], ["N", 0.8333, 0.5, 0.1285], ["N", 0.0, 0.8333, 0.1285], ["N", 1.0, 0.3333, 0.1285], ["Ga", 0.1667, 0.6667, 0.1717], ["Ga", 0.3333, 1.0, 0.1717], ["Ga", 0.1667, 0.1667, 0.1717], ["Ga", 0.3333, 0.5, 0.1717], ["Ga", 0.5, 0.8333, 0.1717], ["Ga", 0.5, 0.3333, 0.1717], ["Ga", 0.6667, 0.6667, 0.1717], ["Ga", 0.8333, 1.0, 0.1717], ["Ga", 0.6667, 0.1667, 0.1717], ["Ga", 0.8333, 0.5, 0.1717], ["Ga", 0.0, 0.8333, 0.1717], ["Ga", 1.0, 0.3333, 0.1717], ["N", 0.0, 0.5, 0.1858], ["N", 0.1667, 0.8333, 0.1858], ["N", 0.0, 0.0, 0.1858], ["N", 0.1667, 0.3333, 0.1858], ["N", 0.3333, 0.6667, 0.1858], ["N", 0.3333, 0.1667, 0.1858], ["N", 0.5, 0.5, 0.1858], ["N", 0.6667, 0.8333, 0.1858], ["N", 0.5, 0.0, 0.1858], ["N", 0.6667, 0.3333, 0.1858], ["N", 0.8333, 0.6667, 0.1858], ["N", 0.8333, 0.1667, 0.1858], ["Ga", 0.0, 0.5, 0.2289], ["Ga", 0.1667, 0.8333, 0.2289], ["Ga", 0.0, 0.0, 0.2289], ["Ga", 0.1667, 0.3333, 0.2289], ["Ga", 0.3333, 0.6667, 0.2289], ["Ga", 0.3333, 0.1667, 0.2289], ["Ga", 0.5, 0.5, 0.2289], ["Ga", 0.6667, 0.8333, 0.2289], ["Ga", 0.5, 0.0, 0.2289], ["Ga", 0.6667, 0.3333, 0.2289], ["Ga", 0.8333, 0.6667, 0.2289], ["Ga", 0.8333, 0.1667, 0.2289], ["N", 0.1667, 0.6667, 0.243], ["N", 0.3333, 1.0, 0.243], ["N", 0.1667, 0.1667, 0.243], ["N", 0.3333, 0.5, 0.243], ["N", 0.5, 0.8333, 0.243], ["N", 0.5, 0.3333, 0.243], ["N", 0.6667, 0.6667, 0.243], ["N", 0.8333, 1.0, 0.243], ["N", 0.6667, 0.1667, 0.243], ["N", 0.8333, 0.5, 0.243], ["N", 0.0, 0.8333, 0.243], ["N", 1.0, 0.3333, 0.243], ["H", 0.3333, 1.0, 0.2655], ["H", 0.1667, 0.1667, 0.2655], ["H", 0.3333, 0.5, 0.2655], ["H", 0.5, 0.8333, 0.2655], ["H", 0.6667, 0.6667, 0.2655], ["H", 0.6667, 0.1667, 0.2655], ["H", 0.8333, 0.5, 0.2655], ["H", 0.0, 0.8333, 0.2655], ["H", 1.0, 0.3333, 0.2655], ["O", 0.4827, 0.6632, 0.707], ["O", 0.3139, 0.1731, 0.6602], ["O", 0.5942, 0.4298, 0.9027], ["Hf", 0.703, 0.058, 0.7547], ["O", 0.4529, 0.9726, 0.9632], ["Sn", 0.7498, 0.4624, 0.8748], ["O", 0.6364, 0.9395, 0.9112], ["O", 0.072, 0.7399, 0.7934], ["Hf", 0.0377, 0.0693, 0.8697], ["O", 0.1752, 0.264, 0.771], ["O", 0.7981, 0.1241, 0.9612], ["O", 0.4705, 0.126, 0.909], ["Hf", 0.4991, 0.2935, 0.9373], ["O", 0.9958, 0.0134, 0.9601], ["Hf", 0.1767, 0.0429, 0.6861], ["O", 0.7902, 0.8239, 0.7101], ["Hf", 0.3872, 0.6996, 0.749], ["O", 0.3624, 0.5504, 0.8516], ["Sn", 0.3106, 0.0314, 0.8767], ["O", 0.3981, 0.3884, 0.8131], ["Sn", 0.8304, 0.7144, 0.7425], ["O", 0.3518, 0.9521, 0.8359], ["O", 0.1431, 0.9767, 0.849], ["O", 0.6954, 0.8429, 0.6589], ["O", 0.7488, 0.7602, 0.7768], ["O", 0.3341, 0.6537, 0.9586], ["O", 0.8283, 0.3411, 0.8715], ["Sn", 0.5022, 0.278, 0.8216], ["O", 0.2521, 0.4244, 0.719], ["O", 0.6992, 0.8061, 0.9587], ["O", 0.6552, 0.4641, 0.8383], ["O", 0.1748, 0.6162, 0.7623], ["O", 0.4865, 0.5258, 0.6588], ["Sn", 0.6974, 0.3836, 0.7411], ["Hf", 0.4122, 0.1041, 0.747], ["Hf", 0.1722, 0.2926, 0.816], ["O", 0.8281, 0.5506, 0.763], ["O", 0.3326, 0.6899, 0.6576], ["O", 0.5383, 0.4945, 0.9564], ["Hf", 0.0057, 0.6573, 0.9356], ["O", 0.2687, 0.1588, 0.7311], ["Sn", 0.317, 0.5209, 0.681], ["O", 0.3289, 0.3032, 0.9154], ["O", 0.9055, 0.3843, 0.8056], ["O", 0.5371, 0.1754, 0.7108], ["Sn", 0.0641, 0.0726, 0.7529], ["Sn", 0.3268, 0.8474, 0.6804], ["O", 0.6957, 0.0323, 0.8545], ["Hf", 0.136, 0.7615, 0.7429], ["O", 0.3187, 0.1699, 0.9616], ["Sn", 0.6467, 0.6686, 0.6841], ["O", 0.648, 0.3067, 0.9608], ["O", 0.4197, 0.7584, 0.7959], ["Hf", 0.2697, 0.6551, 0.8753], ["Hf", 0.8551, 0.0077, 0.6847], ["O", 0.182, 0.8731, 0.6589], ["O", 0.6268, 0.7663, 0.8285], ["Hf", 0.3965, 0.424, 0.8805], ["Sn", 0.474, 0.9554, 0.9228], ["O", 0.2732, 0.4962, 0.901], ["Hf", 0.6776, 0.1811, 0.683], ["Sn", 0.811, 0.2285, 0.8354], ["O", 0.1369, 0.8122, 0.9584], ["Sn", 0.1575, 0.1565, 0.9361], ["O", 0.0563, 0.0138, 0.7975], ["Sn", 0.8633, 0.5338, 0.6818], ["O", 0.989, 0.13, 0.9084], ["O", 0.8128, 0.3673, 0.7089], ["O", 0.2923, 0.9191, 0.7672], ["O", 0.6082, 0.1704, 0.8235], ["O", 0.9761, 0.6802, 0.7122], ["O", 0.4669, 0.8111, 0.8633], ["O", 0.8175, 0.1402, 0.6575], ["O", 0.4175, 0.2325, 0.8615], ["O", 0.0122, 0.5026, 0.9598], ["Hf", 0.6927, 0.6506, 0.9283], ["O", 0.838, 0.6468, 0.9583], ["O", 0.8802, 0.0475, 0.7638], ["O", 0.6396, 0.1973, 0.7618], ["O", 0.8568, 0.6228, 0.9019], ["O", 0.4406, 0.5616, 0.7659], ["O", 0.1554, 0.0308, 0.9021], ["O", 0.0308, 0.8783, 0.7461], ["O", 0.3572, 0.137, 0.7931], ["O", 0.2097, 0.4771, 0.8064], ["O", 0.6943, 0.004, 0.7982], ["O", 0.8642, 0.9169, 0.8486], ["O", 0.7581, 0.0872, 0.7111], ["O", 0.6912, 0.5439, 0.7123], ["Hf", 0.5226, 0.9342, 0.827], ["Sn", 0.0834, 0.564, 0.8037], ["O", 0.7942, 0.6445, 0.6582], ["O", 0.1995, 0.261, 0.8594], ["O", 0.8055, 0.8435, 0.9053], ["O", 0.1517, 0.3214, 0.9588], ["O", 0.1414, 0.6307, 0.8446], ["Sn", 0.3493, 0.3709, 0.7474], ["Hf", 0.4513, 0.6034, 0.812], ["Hf", 0.8188, 0.9947, 0.9363], ["O", 0.2679, 0.7175, 0.7146], ["O", 0.5041, 0.0041, 0.661], ["O", 0.5052, 0.3336, 0.7551], ["O", 0.1729, 0.3682, 0.6581], ["O", 0.7064, 0.345, 0.6575], ["O", 0.5228, 0.9025, 0.744], ["Hf", 0.6682, 0.8361, 0.8732], ["O", 0.033, 0.086, 0.709], ["O", 0.272, 0.9489, 0.7115], ["O", 0.0061, 0.9992, 0.658], ["O", 0.0143, 0.5472, 0.6576], ["Sn", 0.1966, 0.9395, 0.808], ["Sn", 0.8248, 0.9196, 0.8048], ["Sn", 0.1793, 0.4968, 0.9385], ["O", 0.5651, 0.6356, 0.8921], ["O", 0.1174, 0.5968, 0.909], ["O", 0.9701, 0.1821, 0.8312], ["O", 0.3055, 0.8567, 0.8964]]}, "definitions": "The barrier for holes is the channel's valence edge less the insulator's, and that for electrons is the insulator's conduction edge less the channel's. By our own rule, the glass's valence edge passes over one filled level for every 20 anions, which in oxides usually puts it 0.2 to 0.7 eV under the highest, and with nitrogen can put it further. Its conduction edge passes over up to as many empty levels that are spread over fewer than ten atoms.", "run_times": ["r²SCAN and HSE06 on the channel's crystal (4 atoms): 11 s on 16 vCPUs (Intel Xeon).", "melt, quench and vibrations of the glass with PET-MAD, 6 runs (102 atoms): 1,471 to 1,591 s each on 4 vCPUs (AMD EPYC).", "r²SCAN relaxation of the glass in the DFT code, 6 runs (102 atoms): 178 to 935 s each on 16 vCPUs (AMD EPYC, Intel Xeon).", "levels of the glass in the DFT code, once with HSE06 and twice with dielectric-dependent PBE0, 6 runs (102 atoms): 383 to 2,407 s each on 16 vCPUs (AMD EPYC, Intel Xeon).", "melt and quench of the insulator on the channel with PET-MAD, 10 runs (285 atoms): 1,257 to 2,180 s each on 16 vCPUs (AMD EPYC).", "r²SCAN relaxation of the stack in the DFT code, 10 runs (375 atoms): 506 to 1,375 s each on 16 vCPUs (AMD EPYC, Intel Xeon)."]}